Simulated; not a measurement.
{"formula": "Rb4CuHg3F12", "space_group": "I4/mmm", "property": "electric field gradients and quadrupole couplings", "method": {"name": "r²SCAN+U (U = 3 eV on Cu)", "program": "dft", "known_error": "These runs use the DFT code's usual PAW data, as the ground state did."}, "notes": ["The gradients are for atoms at rest. Vzz is the tensor's principal value of largest size. A coupling is the size of eQVzz/h, for the isotope's tabulated quadrupole moment Q (Stone, IAEA, INDC(NDS)-0833, 2021). A site's number counts its element's sites in the structure's order.", "Spin–orbit coupling is left out, which can move the gradients at and beside Hg. In our tests it moved some heavy elements' by next to nothing, and Bi's in Bi₂Se₃ by over half.", "The gradients are those of the magnetic state, whose order, uneven filling of the orbitals or slight distortion can give a site a gradient or an asymmetry that the structure's symmetry forbids. Where it makes a site's atoms differ, the largest is given. An NQR line leaves out the hyperfine field of that order, which would split it.", "The remaining notes are on the crystal's structure and ground state.", "In our tests on five chlorides and bromides, the gap in r²SCAN with a U was up to 1.5 eV too narrow. We have tested no fluoride, whose gap may be several eV too narrow.", "r²SCAN+U can choose the wrong magnetic order, or give one to a crystal that really has none.", "With a U, an order of the d orbitals can distort a crystal far more than it really does."], "caution": "The crystal's structure or ground state is in some doubt; see the notes after the results.", "structure": {"cell": {"a": 8.841, "c": 9.03}, "sites": [["Rb", "8f", 0.25, 0.25, 0.25], ["Cu", "2a", 0, 0, 0], ["Hg", "2b", 0, 0, 0.5], ["Hg", "4c", 0, 0.5, 0], ["F", "4d", 0, 0.5, 0.25], ["F", "4e", 0, 0, 0.2575], ["F", "8i", 0.2197, 0, 0], ["F", "8j", 0.242, 0.5, 0]], "relaxed_in": "r²SCAN+U (U = 3 eV on Cu)", "starting_structure": "a calculated one from the Alexandria database"}, "values": {"sites": {"Rb": {"Vzz_1e21_V_per_m2": -2.12, "asymmetry": 0.04, "isotope": "87Rb", "quadrupole_coupling_size_MHz": 6.85, "highest_NQR_line_MHz": 3.42}, "Cu": {"Vzz_1e21_V_per_m2": -22.8, "asymmetry": 0.0, "isotope": "63Cu", "quadrupole_coupling_size_MHz": 121, "highest_NQR_line_MHz": 60.6}, "Hg1": {"Vzz_1e21_V_per_m2": -16.1, "asymmetry": 0.0, "Vzz_axis": "along c (towards a neighbouring F)", "isotope": "201Hg", "quadrupole_coupling_size_MHz": 151, "highest_NQR_line_MHz": 75.4}, "Hg2": {"Vzz_1e21_V_per_m2": 24.9, "asymmetry": 0.61, "Vzz_axis": "at right angles to c", "isotope": "201Hg", "quadrupole_coupling_size_MHz": 233, "highest_NQR_line_MHz": 123}, "F1": {"Vzz_1e21_V_per_m2": 11.2, "asymmetry": 0.0}, "F2": {"Vzz_1e21_V_per_m2": 10.9, "asymmetry": 0.0}, "F3": {"Vzz_1e21_V_per_m2": 10.6, "asymmetry": 0.09}, "F4": {"Vzz_1e21_V_per_m2": 12.8, "asymmetry": 0.02}}}, "ground_state": {"method": "r²SCAN+U", "program": "dft", "energy_above_hull_meV_per_atom": 17, "magnetic_order": "ferromagnetic", "kind_of_order_is_decided_in_this_method": false}, "notes_on_the_results": {"notes": ["We haven't compared a gradient at Hg1 and Hg2 with measurement, so the known error doesn't cover it.", "The remaining notes are on the crystal's structure and ground state.", "The crystal's relaxation began in space group Im-3m with 20 atoms in the primitive cell, and didn't keep that symmetry.", "The magnetic order is undecided, since the lowest states are too close to rank with confidence. The spins lie 7.7 Å or more apart and hardly couple, so they would be paramagnetic at all but the lowest temperatures.", "The gap depends on the order: in r²SCAN+U and on the same k-points, another state, with opposed spins and no net moment, has a gap that is 0.06 eV wider.", "The electrons with a U may settle in several states, and this is the lowest that a search found in this cell."]}, "run_times": {"this_property": ["r²SCAN+U single point with electric field gradients (20 atoms, 128 k-points, spin-polarised): 69 s on 4 vCPUs (Intel Xeon)."]}}